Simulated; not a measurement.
{"formula": "SrO2", "space_group": "C2/c", "property": "point defect", "of": {"defect": "O vacancy"}, "method": {"name": "DD-RSH-CAM supercell at one k-point, with the atoms held where r²SCAN left them after a search in PBEsol, and corrected for its size", "program": "VASP 6.6.1, with our DFT code for the band gap and the permittivities, and pydefect 0.10.1 for the correction", "known_error": "Seven anion vacancies' levels were 0.2 eV from measured ones on average."}, "notes": ["Charges from +2 to −2 were calculated, in a supercell of 54 atoms whose images lie 9.8 Å apart. There, at one mean-value k-point, away from Γ, VASP relaxed eight defect structures with PBEsol, and then, with r²SCAN, the best at each charge that the defect held. A relaxation stops, often at its first step in the second functional, once it is predicted to gain under 4 meV more in the first or 8 meV in the second, and that gain is counted. One that runs out of steps may have up to 50 meV left. The size correction (after Kumagai and Oba) uses a static permittivity of 8.0 to 10.1 by axis.", "In our tests on nine oxides of Zn, Cd or main-group metals, DD-RSH-CAM's gap was always wider than the measured one, by 0.7 eV on average. So this gap may be too wide, and levels may lie nearer one edge or both than is given.", "The remaining notes are on the crystal's structure and ground state.", "The gap in r²SCAN is typically 20 to 30% too narrow, by our tests."], "caution": "Some of these results are doubtful; see the notes after them.", "values": {"host_band_gap_eV": 7.64, "stable_charges": null, "transition_levels": [{"charges": "0/-2", "above_valence_band_eV": null, "below_conduction_band_eV": null}]}, "structure": {"cell": {"a": 7.45, "b": 3.738, "c": 7.242, "beta": 119.56}, "sites": [["Sr", "4e", 0, 0.1773, 0.25], ["O", "8f", 0.171, 0.3242, 0.0245]], "relaxed_in": "r²SCAN", "starting_structure": "a calculated one from the Open Quantum Materials Database"}, "ground_state": {"method": "r²SCAN", "program": "our DFT code", "energy_above_hull_meV_per_atom": 0, "magnetic_order": "none"}, "notes_on_the_results": {"notes": ["From another starting structure this defect rearranged the whole cell, so a lower form exists, its energies are upper limits, and its levels may be wrong.", "VASP then ran DD-RSH-CAM on three of the defect's structures and on the perfect cell, with the atoms held. Those are the states that were stable in r²SCAN or might become so, and the hybrid hasn't tested any other charge. The valence-band top is the perfect cell's highest level, moved by r²SCAN's step from its k-point to the true top, and the gap of 7.6 eV is DD-RSH-CAM's by our DFT code. DD-RSH-CAM's share of exact exchange falls from 100% at short range to 32% at long range, which is the inverse of the crystal's electronic permittivity, and is half way between at 0.3 Å.", "The study in r²SCAN has these doubts. At a charge of −2, but for the move of the conduction-band bottom to HSE06's, electrons are bound hardly more deeply than in the perfect crystal, if at all, and may lie on the host. So that charge isn't counted. Whether a charge more negative than 0 is stable isn't known, since that turns on an energy that this method can't give. The hybrid ran only on its structures, so a level beside a charge of −2 isn't settled here either.", "As the Fermi level rises through the gap, the defect's charge seems to go from 0 to −2. (0/−2) isn't settled, and came out 4.41 eV above the valence-band top and 3.23 eV below the conduction-band bottom. It takes more than one electron at once (negative U), and there the charge −1 lies 0.12 eV higher. No positive state was found to be stable in the gap.", "Counting from the valence-band top, the study from r²SCAN's energies, in HSE06's gap of 5.2 eV, has (0/−2) at 2.68 eV. That puts (0/−2) 2.49 eV below HSE06's conduction-band bottom. Not all of that study's levels are settled.", "At a charge of 0, its nearest O (at first 1.49 Å away) moves about 0.5 Å inwards. At a charge of −2, its nearest O (at first 1.49 Å away) moves about 0.7 Å inwards, and two O have formed a bond of 1.53 Å.", "At a charge of −2, DD-RSH-CAM leaves a force of 3.0 eV/Å, net of any in the perfect cell, on an atom, so that state might gain up to some tenths of an eV by relaxing.", "The remark that a lower form exists rests on a run at a charge of −5, beyond the charges that were calculated here. So a further charge may be stable, but that doesn't show a lower form at any of these."]}, "run_times": {"this_property": ["Our DFT code, r²SCAN DFPT permittivity and Born charges with their ground state (6 atoms, 108 k-points, further k-points of its own for the field's response): 8 s on 16 vCPUs (AMD EPYC).", "Our DFT code, RPA@r²SCAN dielectric matrix at one q-point with its ground state (6 atoms, 9 k-points, 787 empty bands, 150 eV screening cutoff): 7 s on 4 vCPUs (AMD EPYC).", "Our DFT code, DD-RSH-CAM single point (6 atoms, 60 k-points): 16 s on 16 vCPUs (AMD EPYC).", "Our DFT code, DD-RSH-CAM's screened stand-in single point with band energies (6 atoms, 60 k-points, bands at 3 k-points): 20 s on 16 vCPUs (AMD EPYC).", "Our DFT code, r²SCAN single point (6 atoms, 108 k-points): 5 s on 4 vCPUs (AMD EPYC).", "Our DFT code, HSE06 single point with band energies (6 atoms, 60 k-points, bands at 3 k-points): 16 s on 16 vCPUs (AMD EPYC).", "Our DFT code, r²SCAN single point with band energies (6 atoms, 240 k-points, bands at 4 k-points): 7 s on 4 vCPUs (AMD EPYC).", "Our DFT code, r²SCAN DFPT Γ-point phonons, permittivity and Born charges with their ground state (6 atoms, 108 k-points, further k-points of its own for the field's response): 12 s on 16 vCPUs (AMD EPYC).", "pydefect, finite-size charge corrections, 11 runs: 2 s each on 4 vCPUs, summing to 22 s.", "Its runs, timed or not, include those on the perfect crystal, and the semilocal search for the defect's structures."]}}